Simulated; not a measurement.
{"formula": "Sr2MgAu3As4", "space_group": "P-4m2", "property": "relaxed structure and formation energy", "method": {"name": "r²SCAN", "program": "dft", "known_error": "On compounds other than oxides and halides in our tests, it missed measured formation enthalpies by 0.06 eV per atom and volumes by 1.6% on average. Its competing phases and elements may have used any of our builds. Put on one zero, their energies agreed within 0.13 meV per atom in nine of ten, but about one magnetic run in fifty ended in another state."}, "notes": ["A learned potential took the relaxation's first steps, and DFT finished it. No distortion of lower symmetry was looked for, except any that an order of spins or orbitals brings, so the crystal may be unstable against one.", "The values with spin–orbit coupling rest on a further run, with no atom moved. All the others leave it out.", "The hull is built from a list of measured and predicted phases of these elements, in the same method. Most of those were relaxed by a learned potential and then loosely by DFT, which in a few left the potential's cell as it was.", "In our tests the cohesive energies of 22 transition metals missed by 0.4 eV per atom on average, and a compound carries its elements' errors in proportion.", "The states at the Fermi level are averaged over about 0.1 eV.", "A label such as Au1 counts that element's sites, in the structure's order.", "Our list of phases has no other structure of this formula, so none was compared."], "values": {"formation_energy_eV_per_atom": -0.683, "energy_above_hull_meV_per_atom": 107, "cohesive_energy_eV_per_atom": 3.39, "band_gap_eV": 0.0, "states_at_fermi_level_per_eV_per_atom": 0.14, "unenhanced_sommerfeld_coefficient_mJ_per_K2_per_mol_of_atoms": 0.34, "density_g_per_cm3": 8.09, "volume_Å3_per_atom": 22.36, "magnetic_order": "none", "formation_energy_with_spin_orbit_eV_per_atom": -0.689, "band_gap_with_spin_orbit_eV": 0.0, "states_at_fermi_level_with_spin_orbit_per_eV_per_atom": 0.15, "dimensions_of_bonding": 3, "is_polar": false, "nearest_neighbours_Å": {"Au–As": 2.55, "Mg–As": 2.72, "Sr–Au": 3.39}, "neighbours": {"Sr": "6 Au (4 at 3.39 and 2 at 3.67 Å), 8 As (4 at 3.46 and 4 at 3.47 Å) and 2 Mg at 3.67 Å", "Mg": "4 As at 2.72 Å, 4 Au at 3.18 Å and 4 Sr at 3.67 Å [MgAs₄ tetrahedron]", "Au1": "4 As at 2.72 Å, 4 Mg at 3.18 Å and 4 Sr at 3.67 Å [AuAs₄ tetrahedron]", "Au2": "5 As (1 at 2.55 and 4 at 2.68 Å) and 4 Sr at 3.39 Å", "As1 and As2": "4 Au at 2.68 Å and 4 Sr at 3.47 Å", "As3": "3 Au (1 at 2.55 and 2 at 2.72 Å), 2 Mg at 2.72 Å and 4 Sr at 3.46 Å"}, "lowest_mixture_of_other_formulas": [{"formula": "SrAuAs", "space_group": "P6_3/mmc", "share_of_atoms": 0.576, "formation_energy_eV_per_atom": -1.062, "structure_is_from": "the Materials Project"}, {"formula": "MgAs4", "space_group": "P4_12_12", "share_of_atoms": 0.24, "formation_energy_eV_per_atom": -0.305, "structure_is_from": "the Materials Project"}, {"formula": "MgAu3", "space_group": "Cmcm", "share_of_atoms": 0.144, "formation_energy_eV_per_atom": -0.408, "structure_is_from": "the Materials Project"}, {"formula": "SrMg2As2", "space_group": "P-3m1", "share_of_atoms": 0.04, "formation_energy_eV_per_atom": -1.161, "structure_is_from": "the Materials Project"}], "energy_above_that_mixture_meV_per_atom": 107}, "structure": {"cell": {"a": 4.491, "c": 11.09}, "sites": [["Sr", "2g", 0, 0.5, 0.2616], ["Mg", "1a", 0, 0, 0], ["Au", "1b", 0.5, 0.5, 0], ["Au", "2g", 0, 0.5, 0.6322], ["As", "1c", 0.5, 0.5, 0.5], ["As", "1d", 0, 0, 0.5], ["As", "2g", 0, 0.5, 0.8619]], "relaxed_in": "r²SCAN", "before_relaxation": {"source": "a calculated one from the Alexandria database", "space_group": "P-4m2", "cell": {"a": 4.51, "c": 11.283}, "sites": [["Sr", "2g", 0, 0.5, 0.2601], ["Mg", "1a", 0, 0, 0], ["Au", "1b", 0.5, 0.5, 0], ["Au", "2g", 0, 0.5, 0.6342], ["As", "1c", 0.5, 0.5, 0.5], ["As", "1d", 0, 0, 0.5], ["As", "2g", 0, 0.5, 0.8615]]}}, "notes_on_the_results": {"notes": ["Through its 8 As, Sr shares faces with 4 Sr and 5 Au, edges with 4 Sr, 2 Mg and 2 Au, and corners with 4 Sr, 4 Mg and 8 Au. Through its 4 As, Mg shares edges with 4 Sr and 4 Au, and corners with 8 Sr, 4 Mg (Mg–As–Mg 111°) and 4 Au. Through its 4 As, Au1 shares edges with 4 Sr and 4 Mg, and corners with 8 Sr and 8 Au (Au–As–Au 111 to 124°). Through its 5 As, Au2 shares faces with 5 Sr, edges with 4 Au, and corners with 4 Sr, 2 Mg and 6 Au (Au–As–Au 114 to 124°).", "The formation energy is relative to fcc Sr (ferromagnetic in r²SCAN, unlike the real metal; the moments lower that metal by about 8 meV per Sr atom), hcp Mg, fcc Au and black As (not its usual form).", "No lower state came from starting with parallel spins."]}, "run_times": {"relaxation_and_ground_state": ["The learned potential PET-MAD, first guess at the structure, which DFT may not use (10 atoms): 16 s on 4 vCPUs (AMD EPYC).", "r²SCAN single point, 5 runs (10 atoms): from 10 s (144 k-points, light settings) to 19 s (384 k-points) on 4 vCPUs (Intel Xeon), summing to 76 s.", "r²SCAN relaxation (10 atoms, 196 k-points, 4 steps): 7 s on 16 vCPUs (AMD EPYC).", "r²SCAN single point with band energies (10 atoms, 196 k-points, bands at 121 k-points): 10 s on 16 vCPUs (AMD EPYC).", "r²SCAN single point with density of states (10 atoms, 147 k-points, 1,176-point k-mesh for the density of states): 12 s on 16 vCPUs (Intel Xeon).", "r²SCAN+SOC single point with density of states (10 atoms, 147 k-points, 1,176-point k-mesh for the density of states): 97 s on 16 vCPUs (Intel Xeon).", "Together these used 40 vCPU-minutes."]}}